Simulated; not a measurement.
{"formula": "NaCr3Se3", "space_group": "P6_3/m", "property": "relaxed structure and formation energy", "method": {"name": "r²SCAN", "program": "dft", "known_error": "On compounds other than oxides and halides in our tests, it missed measured formation enthalpies by 0.06 eV per atom and volumes by 1.6% on average. Its competing phases and elements may have used any of our builds. Put on one zero, their energies agreed within 0.13 meV per atom in nine of ten, but about one magnetic run in fifty ended in another state."}, "notes": ["A learned potential took the relaxation's first steps, and DFT finished it. No distortion of lower symmetry was looked for, except any that an order of spins or orbitals brings, so the crystal may be unstable against one.", "The hull is built from a list of measured and predicted phases of these elements, in the same method. Most of those were relaxed by a learned potential and then loosely by DFT, which in a few left the potential's cell as it was.", "In our tests the cohesive energies of 22 transition metals missed by 0.4 eV per atom on average, and a compound carries its elements' errors in proportion.", "The formation energy is relative to bcc Na, antiferromagnetic bcc Cr and trigonal Se.", "Our list of phases has no other structure of this formula, so none was compared.", "r²SCAN can choose the wrong magnetic order, or give one to a crystal that really has none.", "r²SCAN puts the magnetic metals Cr, Fe and Co too low in energy beside many of their compounds, so this crystal's energy above the hull may be too high."], "caution": "Some of these results are doubtful; see the notes after them.", "values": {"formation_energy_eV_per_atom": -0.76, "energy_above_hull_meV_per_atom": 78, "cohesive_energy_eV_per_atom": 3.49, "band_gap_eV": 0.81, "gap_is_direct": true, "least_direct_gap_eV": 0.81, "density_g_per_cm3": 4.74, "volume_Å3_per_atom": 20.83, "magnetic_order": "antiferromagnetic", "kind_of_order_is_decided_in_this_method": true, "net_moment_μB_per_formula_unit": 0.0, "dimensions_of_bonding": 3, "is_polar": false, "nearest_neighbours_Å": {"Cr–Se": 2.54, "Na–Se": 3.28}, "neighbours": {"Na": "9 Se (6 at 3.28 and 3 at 3.45 Å) and 3 Cr at 3.39 Å [NaSe₉ tricapped trigonal prism]", "Cr": "4 Se (1 at 2.54 and 3 at 2.55 Å) and 6 Cr (4 at 2.83 and 2 at 2.99 Å)", "Se": "4 Cr (1 at 2.54 and 3 at 2.55 Å) and 3 Na (2 at 3.28 and 1 at 3.45 Å)"}, "lowest_mixture_of_other_formulas": [{"formula": "NaCrSe2", "space_group": "R-3m", "share_of_atoms": 0.571, "formation_energy_eV_per_atom": -1.105, "structure_is_from": "the Materials Project"}, {"formula": "Cr3Se4", "space_group": "C2/m", "share_of_atoms": 0.25, "formation_energy_eV_per_atom": -0.826, "structure_is_from": "the Materials Project"}, {"formula": "Cr", "share_of_atoms": 0.179}], "energy_above_that_mixture_meV_per_atom": 78}, "structure": {"cell": {"a": 8.658, "c": 4.494}, "sites": [["Na", "2c", "1/3", "2/3", 0.25], ["Cr", "6h", 0.0496, 0.2194, 0.25], ["Se", "6h", 0.3716, 0.2888, 0.25]], "relaxed_in": "r²SCAN", "before_relaxation": {"source": "a guess, made by putting other elements into another crystal's structure, and relaxing or resizing it with learned potentials", "space_group": "P6_3/m", "cell": {"a": 8.639, "c": 4.121}, "sites": [["Na", "2c", "1/3", "2/3", 0.25], ["Cr", "6h", 0.0409, 0.177, 0.25], ["Se", "6h", 0.3656, 0.2814, 0.25]]}}, "notes_on_the_results": {"notes": ["Through its 9 Se, Na shares faces with 2 Na and 3 Cr, edges with 6 Na and 6 Cr, and corners with 15 Cr. Through its 4 Se, Cr shares a face with 1 Na, edges with 2 Na and 4 Cr, and corners with 5 Na and 4 Cr (Cr–Se–Cr 72 to 124°).", "The band gap is direct, at M. The valence bands are as high at K, to within 0.01 eV.", "Without a U, the gap in r²SCAN of a compound with moments on an open d shell can be several times too narrow."]}, "run_times": {"relaxation_and_ground_state": ["The learned potential PET-OMat, first guess at the structure, which DFT may not use (14 atoms): 12 s on 4 vCPUs (AMD EPYC).", "r²SCAN single point, 16 runs (14 atoms): from 8 s (160 k-points, light settings) to 82 s (128 k-points, spin-polarised, light settings) on 4 vCPUs, summing to 6.0 min.", "r²SCAN single point, 28 runs: from 6 s (14 atoms, 144 k-points, light settings) to 69 s (28 atoms, 80 k-points, spin-polarised, light settings) on 16 vCPUs, summing to 11 min.", "r²SCAN relaxation, 14 runs (spin-polarised): from 11 s (14 atoms, 200 k-points, 3 steps) to 3.6 min (14 atoms, 225 k-points, 13 steps) on 16 vCPUs, summing to 14 min.", "r²SCAN single point with band energies, 2 runs (14 atoms, 225 k-points, spin-polarised): 16 s (bands at 38 k-points) and 24 s (bands at 92 k-points) on 16 vCPUs (AMD EPYC).", "Together these used 7.4 vCPU-hours."]}}